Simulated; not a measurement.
{"molecule": "RuI(CO)4", "what": "How tetracarbonyliodoruthenium ionises, takes up an electron and breaks into ions, in the gas", "formula": "C4IO4Ru", "ligands": {"CO": "carbonyl"}, "about": "Each species is calculated as one molecule in vacuum, in its lowest form found. Molecules are chosen to fill series, and some have never been made.", "series": ["The ions of MI(CO)4, in the gas", "The ions of Ru(CO)4X, in the gas", "The ions of RuIₙ(CO)4, in the gas", "The ions of RuI(CO)ₙ, in the gas", "Ions by the loss of I from MI(CO)4, in the gas", "Ions by the loss of X from Ru(CO)4X, in the gas", "Ions by the loss of I from RuI(CO)ₙ, in the gas", "Ions by the loss of CO from MI(CO)4, in the gas", "Ions by the loss of CO from Ru(CO)4X, in the gas", "Ions by the loss of CO from RuIₙ(CO)4, in the gas", "Ions by the loss of CO from RuI(CO)ₙ, in the gas"], "method": {"program": "PySCF 2.15.1, with density fitting. Our own code converges most of its orbitals, by direct minimisation, moves the atoms, and does some of its sums in a faster order.", "structures": "Relaxed in ωB97X-D3(BJ) and def2-TZVP (def2-SVP on C and H past 12 atoms), with core potentials beyond Kr, and with diffuse s and p functions for an anion. Differences of its forces gave the harmonic vibrations. Hirshfeld's charges and spins rest on spherical, spin-restricted Hartree–Fock atoms in their ground configurations, with fractional fillings.", "search": "A neutral's shapes, conformers and spins were searched with the learned potential OrbMol-v2, and then with DFT. Each ion was relaxed in its likely spins, first in def2-SVP, from the neutral's structure, from forms that the potential proposed and, with up to 8 atoms, from stretched and bent ones. It's the lowest form that any start reached, even if its bonds changed. Other isomers weren't searched for, and may lie lower.", "energies": "Differences of single points on those structures, with all electrons and scalar relativity (X2C), in x2c-TZVPPall with diffuse s, p and d functions (on H, x2c-TZVPall with a diffuse s). Each electronic state is the lowest found in ωB97X-D3(BJ), and the other methods start from it. Open shells are unrestricted, and so is a singlet where that was found to lower it. The main method is ωB97M-V, whose VV10 term is added after convergence, and B2GP-PLYP is a double hybrid. Each species has the spin that is lowest in ωB97M-V, unless all three other functionals put another lower. PBE0, and r²SCAN more so, tend to spread a hole or an extra electron too widely, which makes such ions too stable. An anion counts only if it holds its electron, in ωB97M-V and at its own structure, since the energy of one that doesn't depends on the basis.", "shared_terms": "Every method's value includes the same spin–orbit shift, from two-component X2C with Boettger's screening, in a split-valence basis, with 30% exact and 70% non-collinear Slater exchange, whose spin part is scaled where a transition metal's spin would otherwise change. In tests that scaling itself lowered a state by up to 0.14 eV (2% of an ionisation energy), and which states had it isn't recorded. The shift can also miss much of a degenerate level's lowering, which matters most in small radicals of heavy metals. Adiabatic values and thresholds are for 0 K, with the same unscaled zero-point energies. Vertical ones have none. An affinity is positive where the anion lies below the neutral.", "neutrals_whose_search_was_refined_in_PBE0-D3(BJ)_in_dft": ["Ru(CO)4", "CO"]}, "checks_against_measurements": ["On 24 measured vertical ionisation energies of transition metals' compounds (d⁰ and d¹⁰ halides and oxides, metallocenes and two carbonyls), ωB97M-V is off by a mean of 0.22 eV (2.3%), which passes the limit of 5% that was set beforehand, as do its trends. It had no case like this one, so this counts as unchecked.", "On 23 measured adiabatic ionisation energies of transition metals' compounds (small oxides, carbonyls, Cp compounds and three monofluorides), ωB97M-V is off by a mean of 0.22 eV (2.9%), which passes the limit of 5% that was set beforehand, as do its trends. It had no case like this one, so this counts as unchecked.", "On 36 measured adiabatic electron affinities of transition metals' compounds (mostly oxides and carbonyls, with only two halides), ωB97M-V is off by a mean of 0.20 eV (9.8%), which passes the limit of 12% that was set beforehand, as do its trends. It had no case like this one, so this counts as unchecked.", "On 14 measured vertical detachment energies (two thirds of them of metal halides' closed-shell anions), ωB97M-V is off by a mean of 0.13 eV (2.7%), but that is too few to judge. It gave no value for 1 more. Its mean signed error is -2.0%, and its largest is 0.22 eV. Its differences between related molecules are 17% off, and 5 of the 5 that are clearly not zero have the right sign. The other methods' mean errors are PBE0-D3(BJ) 11.1% on 14, r²SCAN-D4 15.0% on 14, B2GP-PLYP-D3(BJ) 5.4% on 14, CCSD(T) 1.2% on 14.", "On 16 measured thresholds of dissociative ionisation (of halomethanes, three hydrides and three carbonyls), ωB97M-V is off by a mean of 0.25 eV (2.1%), which passes the limit of 3% that was set beforehand, as do its trends. It had no case like this one, so this counts as unchecked.", "Vertical affinities and the other thresholds have no check of their own."], "check_of_the_search": "120 of these molecules, of up to 25 atoms, were drawn at random and calculated again from other starts, with twice the search. Of 63 main-group ones, 59 kept their ionisation energies and adiabatic affinity within 0.05 eV (about 0.5% of an ionisation energy), and in 1 a value changed by over 0.2 eV or only one search found the ion. Of 57 with a transition metal, 54 kept their ionisation energies and adiabatic affinity within 0.05 eV (about 0.5% of an ionisation energy), and in none a value changed by over 0.2 eV or only one search found the ion.", "check_in_a_second_code": "Psi4 1.11 repeated ωB97M-V's single points for 56 small molecules drawn at random, from its own first guess and with no search for the electronic state. Of 99 adiabatic ionisation energies and affinities, 88 agree within 0.02 eV (about 0.2% of an ionisation energy, or 1% of an affinity), and 9 differ by over 0.1 eV. In 8 of those Psi4's total energies are the higher, as they would be if it stopped in a higher state. The median difference is 0.3 meV. ", "doubts": ["ωB97X-D3(BJ)'s bonds from iodine to heavy atoms are often 1 to 2% shorter than PBE0-D3(BJ)'s, and probably too short and stiff. We estimate that this lowers every method's vertical affinity and detachment energy by about 0.05 eV for each iodine, and by up to 0.3 eV (10 to 17%) in SnI4.", "Some of these results are doubtful; see the notes after them."], "ionisation": {"vertical_ionisation_energy": {"eV": {"ωB97M-V": 7.69, "PBE0-D3(BJ)": 7.73, "r²SCAN-D4": 7.73, "B2GP-PLYP-D3(BJ)": 7.7}, "agreement": "They agree on its sign, and span 0.04 eV (1% of ωB97M-V's).", "of_which_eV": {"spin–orbit": -0.04}}, "adiabatic_ionisation_energy": {"eV": {"ωB97M-V": 7.45, "PBE0-D3(BJ)": 7.53, "r²SCAN-D4": 7.61, "B2GP-PLYP-D3(BJ)": 7.51}, "agreement": "They agree on its sign, and span 0.16 eV (2% of ωB97M-V's).", "of_which_eV": {"zero-point": 0.03, "spin–orbit": -0.03}}, "the_ion's_relaxation_from_the_neutral's_structure_in_ωB97M-V_eV": -0.29, "the_orbital_that_is_emptied_in_ωB97M-V": {"percent_on": {"Ru 4d": 41, "C 2p": 17, "I 5p": 15, "C 2s": 12, "O 2p": 8, "beyond the free atoms' filled and partly filled shells": 5}, "rms_radius_Å": 2.0, "without_that_electron_it_is_a": "singlet"}}, "attachment": {"vertical_electron_affinity": {"eV": {"ωB97M-V": 2.22, "PBE0-D3(BJ)": 2.27, "r²SCAN-D4": 2.31, "B2GP-PLYP-D3(BJ)": 2.56}, "agreement": "They agree on its sign, and span 0.34 eV (15% of ωB97M-V's).", "of_which_eV": {"spin–orbit": -0.02}}, "adiabatic_electron_affinity": {"eV": {"ωB97M-V": 2.68, "PBE0-D3(BJ)": 2.8, "r²SCAN-D4": 2.89, "B2GP-PLYP-D3(BJ)": 3.09}, "agreement": "They agree on its sign, and span 0.41 eV (15% of ωB97M-V's).", "of_which_eV": {"zero-point": 0.0, "spin–orbit": -0.01}}, "anion's_vertical_detachment_energy": {"eV": {"ωB97M-V": 3.24, "PBE0-D3(BJ)": 3.24, "r²SCAN-D4": 3.22, "B2GP-PLYP-D3(BJ)": 3.55}, "agreement": "They agree on its sign, and span 0.33 eV (10% of ωB97M-V's).", "of_which_eV": {"spin–orbit": -0.04}}, "the_ion's_relaxation_from_the_neutral's_structure_in_ωB97M-V_eV": -0.46, "the_extra_electron's_orbital_in_the_relaxed_anion_in_ωB97M-V": {"percent_on": {"Ru 4d": 41, "I 5p": 20, "C 2p": 17, "O 2p": 10, "C 2s": 8}, "rms_radius_Å": 2.1, "without_that_electron_it_is_a": "doublet"}}, "breaking": {"a_threshold_is": "The least energy that an electron has to bring, for two parts at rest in their lowest forms. An ion can appear later than that, since no barrier or rate of breaking is calculated, and attachment happens only at the molecule's resonances, which aren't calculated either. A negative threshold means that the step gives out energy. To break a bond into neutrals or an ion pair, an electron usually has to excite the molecule first, which can take several eV more than the energy given. Only the breaks that are listed were calculated, and another, such as one within a ligand or the loss of H2 or HX, may need less.", "breaks": [{"parts": [{"species": "Ru(CO)4", "name": "tetracarbonylruthenium", "spins": {"Ru(CO)4": "singlet", "Ru(CO)4⁺": "doublet", "Ru(CO)4⁻": "doublet"}, "in_ωB97M-V_eV": {"adiabatic ionisation energy": 7.14, "adiabatic electron affinity": 1.7}}, {"species": "I", "name": "iodine atom", "spins": {"I": "doublet", "I⁺": "triplet", "I⁻": "singlet"}, "in_ωB97M-V_eV": {"adiabatic ionisation energy": 10.32, "adiabatic electron affinity": 2.92}}], "thresholds": [{"bond dissociation energy at 0 K": "RuI(CO)4 → Ru(CO)4 + I", "eV": {"ωB97M-V": 1.94, "PBE0-D3(BJ)": 2.0, "r²SCAN-D4": 1.98, "B2GP-PLYP-D3(BJ)": 1.83}, "agreement": "They agree on its sign, and span 0.17 eV (9% of ωB97M-V's).", "of_which_eV": {"zero-point": -0.03, "spin–orbit": -0.27}}, {"dissociative ionisation": "e⁻ + RuI(CO)4 → Ru(CO)4⁺ + I + 2 e⁻", "eV": {"ωB97M-V": 9.08, "PBE0-D3(BJ)": 9.48, "r²SCAN-D4": 9.7, "B2GP-PLYP-D3(BJ)": 9.62}, "agreement": "They agree on its sign, and span 0.62 eV (7% of ωB97M-V's).", "of_which_eV": {"zero-point": -0.02, "spin–orbit": -0.28}, "dissociation_energy_of_RuI(CO)4⁺_into_these_in_ωB97M-V_eV": 1.63}, {"dissociative ionisation": "e⁻ + RuI(CO)4 → Ru(CO)4 + I⁺ + 2 e⁻", "eV": {"ωB97M-V": 12.27, "PBE0-D3(BJ)": 12.36, "r²SCAN-D4": 12.36, "B2GP-PLYP-D3(BJ)": 12.1}, "agreement": "They agree on its sign, and span 0.26 eV (2% of ωB97M-V's).", "of_which_eV": {"zero-point": -0.03, "spin–orbit": -0.48}, "dissociation_energy_of_RuI(CO)4⁺_into_these_in_ωB97M-V_eV": 4.81}, {"dissociative attachment": "e⁻ + RuI(CO)4 → Ru(CO)4⁻ + I", "eV": {"ωB97M-V": 0.25, "PBE0-D3(BJ)": 0.08, "r²SCAN-D4": -0.14, "B2GP-PLYP-D3(BJ)": -0.13}, "agreement": "They disagree on its sign, and span 0.39 eV (156% of ωB97M-V's).", "of_which_eV": {"zero-point": -0.07, "spin–orbit": -0.28}, "dissociation_energy_of_RuI(CO)4⁻_into_these_in_ωB97M-V_eV": 2.93}, {"dissociative attachment": "e⁻ + RuI(CO)4 → Ru(CO)4 + I⁻", "eV": {"ωB97M-V": -0.98, "PBE0-D3(BJ)": -0.97, "r²SCAN-D4": -1.02, "B2GP-PLYP-D3(BJ)": -1.08}, "agreement": "They agree on its sign, and span 0.11 eV (11% of ωB97M-V's).", "of_which_eV": {"zero-point": -0.03, "spin–orbit": 0.03}, "dissociation_energy_of_RuI(CO)4⁻_into_these_in_ωB97M-V_eV": 1.7}, {"ion pair": "e⁻ + RuI(CO)4 → Ru(CO)4⁺ + I⁻ + e⁻", "eV": {"ωB97M-V": 6.16, "PBE0-D3(BJ)": 6.51, "r²SCAN-D4": 6.69, "B2GP-PLYP-D3(BJ)": 6.71}, "agreement": "They agree on its sign, and span 0.55 eV (9% of ωB97M-V's).", "of_which_eV": {"zero-point": -0.02, "spin–orbit": 0.03}}]}, {"parts": [{"species": "RuI(CO)3", "name": "tricarbonyliodoruthenium", "spins": {"RuI(CO)3": "doublet", "RuI(CO)3⁺": "singlet", "RuI(CO)3⁻": "singlet"}, "in_ωB97M-V_eV": {"adiabatic ionisation energy": 7.96, "adiabatic electron affinity": 2.64}}, {"species": "CO", "name": "carbon monoxide", "spins": {"CO": "singlet", "CO⁺": "doublet"}, "in_ωB97M-V_eV": {"adiabatic ionisation energy": 14.21}, "notes": ["No form of CO⁻ was found that holds its electron and lies less than 1 eV above CO, in ωB97X-D3(BJ) and without zero-point energy."]}], "thresholds": [{"bond dissociation energy at 0 K": "RuI(CO)4 → RuI(CO)3 + CO", "eV": {"ωB97M-V": 0.98, "PBE0-D3(BJ)": 1.25, "r²SCAN-D4": 1.39, "B2GP-PLYP-D3(BJ)": 1.31}, "agreement": "They agree on its sign, and span 0.41 eV (42% of ωB97M-V's).", "of_which_eV": {"zero-point": -0.08, "spin–orbit": 0.0}}, {"dissociative ionisation": "e⁻ + RuI(CO)4 → RuI(CO)3⁺ + CO + 2 e⁻", "eV": {"ωB97M-V": 8.93, "PBE0-D3(BJ)": 9.11, "r²SCAN-D4": 9.14, "B2GP-PLYP-D3(BJ)": 9.1}, "agreement": "They agree on its sign, and span 0.21 eV (2% of ωB97M-V's).", "of_which_eV": {"zero-point": -0.06, "spin–orbit": -0.02}, "dissociation_energy_of_RuI(CO)4⁺_into_these_in_ωB97M-V_eV": 1.48}, {"dissociative ionisation": "e⁻ + RuI(CO)4 → RuI(CO)3 + CO⁺ + 2 e⁻", "eV": {"ωB97M-V": 15.19, "PBE0-D3(BJ)": 15.23, "r²SCAN-D4": 15.22, "B2GP-PLYP-D3(BJ)": 15.34}, "agreement": "They agree on its sign, and span 0.15 eV (1% of ωB97M-V's).", "of_which_eV": {"zero-point": -0.08, "spin–orbit": 0.0}, "dissociation_energy_of_RuI(CO)4⁺_into_these_in_ωB97M-V_eV": 7.74}, {"dissociative attachment": "e⁻ + RuI(CO)4 → RuI(CO)3⁻ + CO", "eV": {"ωB97M-V": -1.67, "PBE0-D3(BJ)": -1.58, "r²SCAN-D4": -1.63, "B2GP-PLYP-D3(BJ)": -1.97}, "agreement": "They agree on its sign, and span 0.39 eV (23% of ωB97M-V's).", "of_which_eV": {"zero-point": -0.09, "spin–orbit": 0.01}, "dissociation_energy_of_RuI(CO)4⁻_into_these_in_ωB97M-V_eV": 1.02}, {"ion pair": "e⁻ + RuI(CO)4 → RuI(CO)3⁻ + CO⁺ + e⁻", "eV": {"ωB97M-V": 12.55, "PBE0-D3(BJ)": 12.39, "r²SCAN-D4": 12.2, "B2GP-PLYP-D3(BJ)": 12.05}, "agreement": "They agree on its sign, and span 0.50 eV (4% of ωB97M-V's).", "of_which_eV": {"zero-point": -0.09, "spin–orbit": 0.01}}]}], "notes": ["In ωB97M-V the lowest dissociative ionisation here is e⁻ + RuI(CO)4 → RuI(CO)3⁺ + CO + 2 e⁻, at 8.93 eV. It's the lowest in the other methods too.", "In ωB97M-V the lowest dissociative attachment here is e⁻ + RuI(CO)4 → RuI(CO)3⁻ + CO, at -1.67 eV. It's the lowest in the other methods too."]}, "structures": [{"species": "RuI(CO)4", "spin": "doublet", "⟨S²⟩_in_ωB97M-V": 0.75, "spins_relaxed": ["doublet", "quartet"], "starts_relaxed": {"by the learned potential": 22, "by DFT": 4}, "in_ωB97X-D3(BJ)": {"parts": [{"part": "Ru", "count": 1, "Hirshfeld_charge_e": 0.23, "Hirshfeld_spin": 0.59}, {"part": "I", "count": 1, "distances_Å": {"Ru–I": 2.648}, "Hirshfeld_charge_e": -0.24, "Hirshfeld_spin": 0.11}, {"part": "CO", "count": 2, "distances_Å": {"Ru–C": 1.962}, "Hirshfeld_charge_e": 0.02, "Hirshfeld_spin": 0.07}, {"part": "CO", "count": 1, "distances_Å": {"Ru–C": 1.941}, "Hirshfeld_charge_e": 0.0, "Hirshfeld_spin": 0.07}, {"part": "CO", "count": 1, "distances_Å": {"Ru–C": 1.911}, "Hirshfeld_charge_e": -0.03, "Hirshfeld_spin": 0.07}], "angles_degrees": {"C–Ru–C": [93, 95, 98, 167], "C–Ru–I": [85, 102, 160]}, "zero_point_energy_eV": 0.925, "atoms_Å": "Ru 0.000 0.000 0.000; I -1.977 -1.627 -0.674; C -1.334 0.877 1.140; O -2.125 1.379 1.773; C 1.145 -1.256 -0.979; O 1.783 -1.982 -1.565; C -0.064 1.329 -1.414; O -0.077 2.118 -2.226; C 1.467 0.722 0.989; O 2.341 1.169 1.562"}}, {"species": "RuI(CO)4⁺", "spin": "singlet", "spins_relaxed": ["singlet", "triplet"], "starts_relaxed": {"by the learned potential": 28, "by DFT": 3}, "in_ωB97X-D3(BJ)": {"parts": [{"part": "Ru", "count": 1, "Hirshfeld_charge_e": 0.39}, {"part": "I", "count": 1, "distances_Å": {"Ru–I": 2.554}, "Hirshfeld_charge_e": 0.02}, {"part": "CO", "count": 2, "distances_Å": {"Ru–C": 2.001}, "Hirshfeld_charge_e": 0.16}, {"part": "CO", "count": 1, "distances_Å": {"Ru–C": 1.87}, "Hirshfeld_charge_e": 0.14}, {"part": "CO", "count": 1, "distances_Å": {"Ru–C": 1.961}, "Hirshfeld_charge_e": 0.14}], "angles_degrees": {"C–Ru–C": [90, 92, 94, 171], "C–Ru–I": [85, 86, 110, 160]}, "zero_point_energy_eV": 0.96, "atoms_Å": "Ru 0.000 0.000 0.000; I -1.887 -1.632 -0.547; C -1.379 0.983 1.066; O -2.171 1.524 1.643; C 1.153 -1.200 -1.111; O 1.774 -1.877 -1.750; C 0.057 1.352 -1.291; O 0.047 2.141 -2.093; C 1.515 0.821 0.936; O 2.382 1.271 1.490"}}, {"species": "RuI(CO)4⁻", "spin": "singlet", "spins_relaxed": ["singlet", "triplet"], "starts_relaxed": {"by the learned potential": 21, "by DFT": 3}, "in_ωB97X-D3(BJ)": {"parts": [{"part": "Ru", "count": 1, "Hirshfeld_charge_e": 0.11}, {"part": "I", "count": 1, "distances_Å": {"Ru–I": 2.76}, "Hirshfeld_charge_e": -0.44}, {"part": "CO", "count": 2, "distances_Å": {"Ru–C": 1.927}, "Hirshfeld_charge_e": -0.11}, {"part": "CO", "count": 2, "distances_Å": {"Ru–C": 1.889}, "Hirshfeld_charge_e": -0.23}], "angles_degrees": {"C–Ru–C": [92, 122, 171], "C–Ru–I": [86, 119]}, "zero_point_energy_eV": 0.921, "atoms_Å": "Ru 0.000 0.000 0.000; I -1.724 -2.151 0.145; C -1.311 0.937 1.057; O -2.108 1.464 1.683; C 1.132 -1.160 -1.041; O 1.780 -1.873 -1.656; C -0.189 1.214 -1.435; O -0.189 2.030 -2.252; C 1.323 0.206 1.332; O 2.174 0.454 2.073"}}], "notes_on_the_results": {"doubts": ["ωB97M-V lies 0.39 eV outside the other functionals' range for e⁻ + RuI(CO)4 → Ru(CO)4⁺ + I + 2 e⁻ (and over 0.3 eV for 1 more threshold), so the main value is unsure. In smaller compounds of transition metals where it did so, CCSD(T) usually lay towards the others.", "The spin–orbit shift, which is only rough for a transition metal's ions, is 0.48 eV for e⁻ + RuI(CO)4 → Ru(CO)4 + I⁺ + 2 e⁻."]}, "run_times": ["search over shapes, conformers and spins, with the learned potential OrbMol-v2, 2 runs (8 to 10 atoms): 22 to 29 s each on 4 vCPUs (AMD EPYC, Intel Xeon).", "ωB97X-D3(BJ) relaxations of a neutral species, with its vibrations, and its single points in four functionals and with spin–orbit coupling, and its ions at that structure, its Hartree–Fock orbitals and its dipole in small fields, in PySCF, 3 runs (8 to 10 atoms): 1,235 to 3,159 s each on 8 vCPUs (AMD EPYC, Intel Xeon).", "search over the ions' shapes, conformers and spins, with the learned potential OrbMol-v2, 3 runs (8 to 10 atoms): 23 to 52 s each on 4 vCPUs (Intel Xeon).", "ωB97X-D3(BJ) relaxations of a cation, with its vibrations, and its single points in four functionals and with spin–orbit coupling, in PySCF, 3 runs (8 to 10 atoms): 1,551 to 2,851 s each on 8 vCPUs (AMD EPYC).", "ωB97X-D3(BJ) relaxations of an anion, with its vibrations, and its single points in four functionals and with spin–orbit coupling, in PySCF, 3 runs (8 to 10 atoms): 1,226 to 2,273 s each on 8 vCPUs (AMD EPYC).", "ωB97X-D3(BJ) relaxations of a neutral species, with its vibrations, and its single points in four functionals and with spin–orbit coupling, and its ions at that structure, its Hartree–Fock orbitals and its dipole in small fields, in PySCF, 2 runs (1 to 2 atoms): 21 to 43 s each on 4 vCPUs (AMD EPYC).", "ωB97X-D3(BJ) relaxations of a cation, with its vibrations, and its single points in four functionals and with spin–orbit coupling, in PySCF, 2 runs (1 to 2 atoms): 26 to 61 s each on 4 vCPUs (AMD EPYC).", "ωB97X-D3(BJ) relaxations of an anion, with its vibrations, and its single points in four functionals and with spin–orbit coupling, in PySCF (1 atoms): 39 s on 4 vCPUs (AMD EPYC).", "ωB97X-D3(BJ) relaxations of an anion, in PySCF (2 atoms): 14 s on 4 vCPUs (AMD EPYC)."]}